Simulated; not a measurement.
{"material": "amorphous SiO₂/largely crystalline HfO₂ with an oxide layer of 50% Pa and 50% Ta, at 3.6×10¹⁴ cations/cm²", "family": "thinner and thicker dipole layers between amorphous silica and largely crystalline hafnia", "design": {"dopant": "Ta", "codopant": "Pa", "share": 50, "cations": 4}, "added_cations_1e14_per_cm2": {"Pa": 1.81, "Ta": 1.81}, "method": "Learned potentials made this structure. NEP89 quenched the two films, and PET-MAD relaxed them, and then, with every mass set to 25 u, melted the middle of the stack at 5000 K, held it at 3200 K for 4.5 ps, cooled it to 1400 K in 9 ps and then to 100 K, and relaxed it. r²SCAN at 500 eV (PAW, Γ point, dipole correction) then relaxed it for up to 12 steps, towards 0.12 eV/Å. Atoms tagged 0 stayed where the potentials put them, and those tagged 2 moved as one body. The undoped stacks' and crystalline oxides' values were calculated beforehand in the DFT code, with the same PAW files. A threshold shift is the vacuum step of a blank, which is the same stack with a layer of HfO₂, less this stack's. The blank's layer has as many cations as this one. What HSE06 adds to the blank is taken from a blank with eight. No cell was tested for whether bonds still join the silica to the hafnia.", "check_against_measurements": "At this dose the method failed its check. With La, Al and Y, mean shifts from the blank were 0.165 V off, where predicting no shift gives 0.166, though the three came out in the measured order. From the stack with no layer, which wasn't the check's zero, they were 0.05 V off. The measured values were interpolated or scaled from other doses, and the other elements and quantities are unchecked at this one. No measured shift was compared for Pa. Measured with Ta alone, in other stacks: about +0.1 V from a cap of unknown dose (Sato et al., VLSI Symposium 2008).", "limits": "There is no silicon channel, gate metal or fixed charge, and the layer was put at the interface by hand. The potentials have no explicit long-range electrostatics. PET-MAD's energies favour large dipoles more than r²SCAN's do, so it probably exaggerates differences between layers. The slab's free faces can set its gap. The melt's height is fixed by an assumed volume for each oxide, which the added thickness mostly repeats.", "note": "This is one small glass. Its step scatters from glass to glass by 0.6 to 1.2 V, depending on the layer, so only the mean of many is a prediction. A state's shares are as the DFT code divides it among the atoms, and another division would give other shares.", "zero_of_the_shifts": "The blank only adds HfO₂ to HfO₂, which should shift nothing, yet its vacuum step lies 0.21 ± 0.05 V from that of the stack with no layer, for an unknown cause. So the zero of these shifts is unsure by about that much, and those from the blank were mostly more negative than the measured ones.", "threshold_shift_of_all_cells_V": {"mean": -0.216, "standard_error": 0.064, "cells": 125, "mean_from_the_stack_with_no_layer": -0.003}, "r2SCAN": {"vacuum_step_hafnia_less_silica_eV": -0.476, "slab_gap_eV": 2.919, "highest_filled_state_shares": {"O": 0.95, "Si": 0.0, "Hf": 0.05, "Pa": 0.0, "Ta": 0.0}, "lowest_empty_state_shares": {"O": 0.1, "Si": 0.0, "Hf": 0.01, "Pa": 0.89, "Ta": 0.0}, "threshold_shift_V": -0.285, "largest_force_left_eV_per_angstrom": 0.086, "dopants": {"Pa": {"effective_coordination_number": 5.06, "oxygen_bond_angstrom": 2.183, "share_of_its_oxygens_on_Si": 0.25, "share_of_its_oxygens_on_Hf": 0.67}, "Ta": {"effective_coordination_number": 4.33, "oxygen_bond_angstrom": 1.888, "share_of_its_oxygens_on_Si": 0.22, "share_of_its_oxygens_on_Hf": 0.56}}, "Si_O_Si_bridges": 44, "oxygens_on_one_Si": 9, "O_O_bonds": 0}, "structure_from_the_learned_potentials": {"cell_angstrom": [10.5, 10.5, 28.0], "elements": "O Si O O O Si Si Si Si O O Si O O Si O O Si O O O Si O O O O O Si Si Si O O O O O Si O Si O Si O O O Si Si O O O Si Si O O Si O Si O O O O O O Si O O Si O O O O O O Si Hf O O Hf O Hf O Hf O O Hf O Hf O O O O O Hf Hf Hf O O Hf O O O Hf O Hf O Hf O O O O Hf Hf Hf Hf O Hf O O O Hf O O O O O Hf O Hf O O O O Hf O O O O Hf O O O O O Hf O O O O O O O Pa O O O Pa O Ta O Ta", "tags": "00010110100001111010110111100011010001011100000110011110100001100101011122221121112222111111222122112222111122111222211221212211111221112122221111111111111111", "positions_angstrom": [[9.705, 2.914, 5.181], [5.353, 4.503, 6.592], [2.316, 9.972, 5.706], [5.789, 3.828, 10.565], [0.91, 6.389, 7.521], [2.539, 5.301, 18.218], [6.117, 0.125, 11.36], [0.956, 6.766, 5.922], [2.626, 7.323, 11.338], [6.154, 0.969, 7.787], [7.594, 1.298, 5.619], [10.492, 2.656, 8.331], [0.578, 3.699, 7.236], [8.298, 8.415, 10.251], [4.64, 2.664, 10.79], [1.787, 7.304, 9.946], [4.159, 7.84, 11.208], [9.18, 1.547, 5.957], [5.495, 10.137, 9.94], [6.654, 5.392, 6.212], [0.628, 4.436, 11.492], [5.125, 8.03, 12.511], [1.204, 1.643, 8.709], [6.195, 6.803, 12.681], [10.044, 9.672, 11.953], [5.389, 1.549, 11.744], [8.701, 6.442, 14.036], [7.882, 5.614, 7.218], [3.874, 9.891, 6.242], [2.011, 6.292, 8.707], [1.724, 8.247, 12.308], [6.688, 6.227, 9.982], [5.508, 2.968, 6.075], [2.757, 5.8, 11.892], [10.183, 0.298, 5.608], [0.75, 9.684, 6.171], [4.953, 0.424, 5.54], [8.103, 6.982, 9.533], [9.308, 1.839, 7.556], [2.194, 4.53, 11.048], [1.621, 10.066, 10.338], [3.234, 3.298, 11.339], [0.666, 5.363, 5.099], [6.073, 1.426, 6.222], [3.725, 6.947, 6.404], [9.153, 5.271, 6.373], [5.13, 4.514, 8.213], [2.19, 4.835, 9.427], [9.684, 4.582, 10.729], [10.303, 4.247, 5.914], [4.221, 5.457, 5.947], [9.818, 3.39, 9.622], [0.746, 0.119, 9.106], [9.692, 0.104, 9.588], [6.295, 4.762, 9.335], [3.804, 10.355, 7.806], [1.958, 0.274, 12.78], [2.442, 7.147, 5.468], [4.506, 8.368, 6.167], [0.769, 9.697, 7.804], [0.193, 8.203, 5.705], [8.926, 9.839, 10.778], [7.719, 0.301, 11.255], [7.91, 7.113, 7.868], [4.909, 0.551, 8.756], [2.541, 6.924, 17.415], [7.689, 4.542, 8.439], [4.285, 1.896, 9.415], [3.37, 6.848, 8.001], [5.88, 9.455, 12.428], [9.381, 6.035, 9.992], [1.178, 9.721, 11.878], [0.874, 6.589, 22.462], [0.865, 2.587, 20.894], [0.873, 5.112, 21.079], [4.372, 1.335, 22.475], [4.566, 0.84, 18.337], [2.512, 1.238, 14.365], [2.623, 5.438, 22.895], [0.871, 2.802, 18.582], [0.885, 9.144, 17.291], [4.639, 6.452, 15.714], [6.121, 3.998, 21.368], [6.124, 0.187, 22.901], [0.87, 1.332, 22.474], [7.87, 10.366, 21.08], [2.588, 2.095, 17.378], [2.596, 3.787, 19.277], [2.669, 9.081, 19.242], [4.104, 8.162, 13.745], [4.344, 2.86, 18.46], [2.603, 0.034, 17.664], [7.872, 6.588, 22.465], [4.368, 7.836, 20.887], [0.872, 10.367, 21.073], [6.025, 5.299, 16.749], [2.62, 2.629, 22.849], [7.867, 2.588, 20.889], [0.802, 0.787, 18.564], [9.622, 10.444, 17.606], [6.124, 7.878, 22.842], [7.871, 1.337, 22.473], [4.373, 10.363, 21.086], [2.622, 3.996, 21.373], [9.668, 3.709, 19.304], [4.323, 8.923, 17.201], [5.52, 3.151, 16.71], [9.769, 6.71, 18.228], [6.121, 9.25, 21.37], [9.621, 9.253, 21.359], [6.117, 10.263, 17.506], [5.962, 2.301, 14.973], [1.003, 6.808, 15.326], [4.372, 6.583, 22.47], [2.615, 7.881, 22.84], [9.614, 2.632, 22.851], [7.867, 7.838, 20.88], [0.919, 7.816, 18.791], [2.558, 6.334, 19.527], [9.623, 5.443, 22.893], [4.371, 5.112, 21.079], [7.686, 6.67, 16.615], [9.622, 7.883, 22.83], [4.303, 7.62, 18.803], [4.368, 2.584, 20.89], [2.62, 9.249, 21.365], [9.672, 0.252, 15.65], [9.727, 4.126, 15.092], [7.864, 4.288, 17.156], [6.075, 8.93, 19.204], [7.833, 7.639, 18.518], [9.623, 0.188, 22.89], [6.122, 5.437, 22.893], [9.628, 9.028, 19.238], [2.657, 10.245, 15.65], [7.938, 2.967, 18.611], [2.617, 0.186, 22.894], [6.114, 3.618, 19.234], [7.871, 5.115, 21.077], [0.874, 7.837, 20.876], [6.119, 2.629, 22.844], [9.62, 4.0, 21.374], [7.69, 1.027, 18.151], [6.006, 6.502, 18.466], [8.468, 4.511, 11.845], [6.548, 4.542, 14.542], [4.048, 4.872, 17.718], [0.809, 2.184, 14.467], [7.91, 9.167, 17.283], [2.984, 7.694, 15.444], [9.761, 2.281, 17.198], [1.163, 4.705, 17.518], [7.937, 2.129, 14.401], [9.711, 5.8, 16.164], [5.946, 0.5, 15.706], [7.457, 5.489, 13.212], [4.167, 2.247, 14.165], [9.604, 2.114, 15.25]]}, "structure_after_r2SCAN": {"cell_angstrom": [10.5, 10.5, 28.0], "elements": "O Si O O O Si Si Si Si O O Si O O Si O O Si O O O Si O O O O O Si Si Si O O O O O Si O Si O Si O O O Si Si O O O Si Si O O Si O Si O O O O O O Si O O Si O O O O O O Si Hf O O Hf O Hf O Hf O O Hf O Hf O O O O O Hf Hf Hf O O Hf O O O Hf O Hf O Hf O O O O Hf Hf Hf Hf O Hf O O O Hf O O O O O Hf O Hf O O O O Hf O O O O Hf O O O O O Hf O O O O O O O Pa O O O Pa O Ta O Ta", "tags": "00010110100001111010110111100011010001011100000110011110100001100101011122221121112222111111222122112222111122111222211221212211111221112122221111111111111111", "positions_angstrom": [[9.705, 2.914, 5.181], [5.353, 4.503, 6.592], [2.316, 9.972, 5.706], [5.78, 3.826, 10.561], [0.91, 6.389, 7.521], [2.525, 5.306, 18.32], [6.092, 0.111, 11.372], [0.956, 6.766, 5.922], [2.622, 7.314, 11.341], [6.154, 0.969, 7.787], [7.594, 1.298, 5.619], [10.492, 2.656, 8.331], [0.578, 3.699, 7.236], [8.306, 8.411, 10.251], [4.634, 2.658, 10.781], [1.792, 7.303, 9.942], [4.152, 7.839, 11.236], [9.18, 1.547, 5.957], [5.49, 10.131, 9.939], [6.654, 5.392, 6.212], [0.624, 4.425, 11.483], [5.091, 8.027, 12.563], [1.204, 1.643, 8.709], [6.208, 6.839, 12.708], [10.045, 9.674, 11.955], [5.38, 1.547, 11.733], [8.669, 6.374, 14.155], [7.882, 5.614, 7.218], [3.874, 9.891, 6.242], [2.011, 6.292, 8.707], [1.696, 8.224, 12.295], [6.687, 6.228, 9.976], [5.508, 2.968, 6.075], [2.762, 5.783, 11.862], [10.183, 0.298, 5.608], [0.75, 9.684, 6.171], [4.953, 0.424, 5.54], [8.106, 6.981, 9.532], [9.308, 1.839, 7.556], [2.186, 4.517, 11.032], [1.622, 10.07, 10.342], [3.226, 3.287, 11.323], [0.666, 5.363, 5.099], [6.073, 1.426, 6.222], [3.725, 6.947, 6.404], [9.153, 5.271, 6.373], [5.13, 4.514, 8.213], [2.181, 4.83, 9.414], [9.673, 4.576, 10.734], [10.303, 4.247, 5.914], [4.221, 5.457, 5.947], [9.811, 3.386, 9.619], [0.741, 0.118, 9.111], [9.687, 0.108, 9.595], [6.294, 4.761, 9.336], [3.804, 10.355, 7.806], [1.967, 0.236, 12.806], [2.442, 7.147, 5.468], [4.506, 8.368, 6.167], [0.769, 9.697, 7.804], [0.193, 8.203, 5.705], [8.922, 9.836, 10.785], [7.698, 0.267, 11.278], [7.91, 7.113, 7.868], [4.909, 0.551, 8.756], [2.538, 6.924, 17.518], [7.689, 4.542, 8.439], [4.284, 1.897, 9.402], [3.37, 6.848, 8.001], [5.808, 9.476, 12.466], [9.381, 6.026, 9.984], [1.179, 9.708, 11.879], [0.864, 6.593, 22.544], [0.855, 2.591, 20.976], [0.863, 5.116, 21.161], [4.362, 1.339, 22.557], [4.568, 0.86, 18.417], [2.516, 1.206, 14.393], [2.613, 5.443, 22.977], [0.859, 2.804, 18.685], [0.908, 9.161, 17.371], [4.641, 6.508, 15.868], [6.111, 4.003, 21.45], [6.114, 0.191, 22.983], [0.86, 1.336, 22.556], [7.86, 10.37, 21.162], [2.579, 2.1, 17.476], [2.584, 3.805, 19.361], [2.662, 9.092, 19.325], [4.059, 8.086, 13.793], [4.336, 2.87, 18.559], [2.601, 0.05, 17.739], [7.862, 6.592, 22.547], [4.358, 7.84, 20.969], [0.862, 10.371, 21.155], [6.005, 5.325, 16.871], [2.61, 2.633, 22.931], [7.857, 2.593, 20.971], [0.795, 0.794, 18.654], [9.619, 10.45, 17.69], [6.114, 7.882, 22.924], [7.861, 1.341, 22.555], [4.363, 10.368, 21.168], [2.612, 4.001, 21.455], [9.655, 3.714, 19.378], [4.282, 8.937, 17.283], [5.488, 3.183, 16.777], [9.777, 6.73, 18.269], [6.111, 9.254, 21.452], [9.611, 9.257, 21.441], [6.113, 10.283, 17.598], [5.941, 2.321, 15.056], [1.042, 6.826, 15.43], [4.362, 6.587, 22.552], [2.605, 7.885, 22.922], [9.604, 2.637, 22.933], [7.857, 7.842, 20.962], [0.928, 7.828, 18.876], [2.548, 6.343, 19.63], [9.613, 5.448, 22.975], [4.361, 5.116, 21.162], [7.691, 6.669, 16.729], [9.612, 7.888, 22.912], [4.294, 7.625, 18.899], [4.358, 2.589, 20.972], [2.61, 9.254, 21.447], [9.689, 0.23, 15.737], [9.799, 4.102, 15.232], [7.871, 4.285, 17.198], [6.058, 8.936, 19.274], [7.834, 7.659, 18.611], [9.613, 0.193, 22.972], [6.112, 5.441, 22.975], [9.625, 9.03, 19.311], [2.659, 10.25, 15.708], [7.929, 2.98, 18.68], [2.607, 0.191, 22.976], [6.111, 3.64, 19.296], [7.861, 5.12, 21.159], [0.864, 7.842, 20.958], [6.109, 2.634, 22.926], [9.61, 4.005, 21.456], [7.67, 1.042, 18.232], [6.003, 6.514, 18.576], [8.468, 4.519, 11.857], [6.521, 4.526, 14.538], [4.04, 4.891, 17.825], [0.808, 2.136, 14.494], [7.901, 9.182, 17.373], [2.978, 7.741, 15.578], [9.752, 2.255, 17.279], [1.148, 4.719, 17.616], [7.941, 2.139, 14.53], [9.695, 5.796, 16.248], [5.93, 0.531, 15.8], [7.438, 5.486, 13.24], [4.165, 2.227, 14.199], [9.621, 2.092, 15.332]]}, "run_times": ["melt and quench of 2 cells with the learned potential PET-MAD, 64 runs (158 atoms): 1,996 to 6,061 s each on 4 vCPUs (AMD EPYC, Intel Xeon).", "r²SCAN relaxation, 128 runs (158 atoms): 222 to 3,724 s each on 16 vCPUs (AMD EPYC, Intel Xeon).", "HSE06 single point, 4 runs (158 atoms): 370 to 707 s each on 16 vCPUs (AMD EPYC, Intel Xeon)."]}